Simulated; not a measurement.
{"formula": "C18H14O3", "space_group": "P-1", "property": "refractive index and optical absorption", "method": {"name": "r²SCAN+rVV10 by independent particles, moved to HSE06's gap, without excitons, local fields, phonons or spin–orbit coupling", "program": "dft", "known_error": "In our tests on three crystals of molecules or rare-gas atoms the refractive index was 6 to 9% too high, partly because their relaxed cells are denser than the measured ones."}, "notes": ["Local fields, which are strong in a molecule or a molecular ion, would lower the index most along its bonds, and can halve the birefringence, though they hardly changed a carbonate's.", "The onsets rest on HSE06's gap, which is too narrow in such crystals, and leave out excitons, which lower a real edge and so take back much of that error, or reverse it. In our two tests, that gap lay 0.3 and 0.4 eV above the measured edge of absorption.", "Coordinates of k are in the reciprocal axes of the conventional cell."], "caution": "The crystal's structure or ground state is in some doubt; see the notes after the results.", "values": {"refractive_index_at_long_wavelengths": 1.94, "electronic_permittivity": 3.84, "refractive_index_at_589_nm": 2.24, "refractive_index_at_589_nm_by_polarisation": {"at 27° from b": 1.61, "at 55° from a": 2.17, "at 30° from c": 2.94}, "birefringence_at_long_wavelengths": 0.638, "birefringence_at_589_nm": 1.331, "abbe_number": null, "onset_of_direct_absorption_at_1_per_μm_eV": 1.91, "onset_above_band_gap_eV": 0.07, "onset_of_direct_absorption_at_10_per_μm_eV": 2.45, "direct_absorption_at_589_nm_per_μm": 6.8, "efficiency_of_an_ideal_solar_cell_0.5_μm_thick_by_direct_absorption_percent": 20.6}, "structure": {"cell": {"a": 7.534, "b": 7.777, "c": 11.498, "alpha": 85.59, "beta": 87.09, "gamma": 66.87}, "sites": [["C", "2i", 0.0275, 0.2362, 0.4313], ["C", "2i", 0.0368, 0.7454, 0.3589], ["C", "2i", 0.0296, 0.6621, 0.8747], ["C", "2i", 0.0344, 0.691, 0.6842], ["C", "2i", 0.0799, 0.0741, 0.8674], ["C", "2i", 0.0909, 0.6722, 0.4736], ["C", "2i", 0.1283, 0.808, 0.1509], ["C", "2i", 0.1411, 0.099, 0.6588], ["C", "2i", 0.1571, 0.6635, 0.2531], ["C", "2i", 0.1973, 0.0804, 0.4502], ["C", "2i", 0.1984, 0.5248, 0.8424], ["C", "2i", 0.2014, 0.5428, 0.7169], ["C", "2i", 0.2071, 0.0282, 0.7775], ["C", "2i", 0.2551, 0.0151, 0.563], ["C", "2i", 0.2664, 0.5012, 0.4991], ["C", "2i", 0.328, 0.4342, 0.6287], ["C", "2i", 0.3482, 0.3887, 0.9199], ["C", "2i", 0.4146, 0.9026, 0.7959], ["H", "2i", 0.0383, 0.2949, 0.0418], ["H", "2i", 0.1177, 0.5503, 0.2271], ["H", "2i", 0.1293, 0.0171, 0.9546], ["H", "2i", 0.1956, 0.737, 0.0719], ["H", "2i", 0.2057, 0.8976, 0.1675], ["H", "2i", 0.2853, 0.0094, 0.3776], ["H", "2i", 0.3085, 0.5984, 0.2749], ["H", "2i", 0.3053, 0.409, 1.0115], ["H", "2i", 0.3895, 0.8944, 0.5752], ["H", "2i", 0.3745, 0.2447, 0.9016], ["H", "2i", 0.441, 0.8687, 0.889], ["H", "2i", 0.456, 0.7715, 0.7527], ["H", "2i", 0.4852, 0.4051, 0.9053], ["H", "2i", 0.5101, 0.97, 0.7601], ["O", "2i", 0.0726, 0.2359, 0.2208], ["O", "2i", 0.367, 0.4014, 0.4248], ["O", "2i", 0.4727, 0.2925, 0.6466]], "relaxed_in": "r²SCAN+rVV10", "starting_structure": "a measured one from the Crystallography Open Database"}, "ground_state": {"method": "r²SCAN+rVV10", "program": "dft", "energy_above_hull_meV_per_atom": 215, "magnetic_order": "none"}, "notes_on_the_results": {"notes": ["Every transition is moved up by 0.67 eV, which makes the least direct gap 1.91 eV, as in HSE06. The band gap in HSE06 is 1.84 eV, and without phonons nothing is absorbed between the two.", "The transition across r²SCAN+rVV10's least direct gap, at a point near k = (−0.06, 0.38, 0.24), is weak: its Kane energy 2|p|²/m is 0.09 eV, as a mean over polarisations. The first transition at that point whose mean Kane energy is 1 eV or more lies 1.61 eV higher.", "Some polarisation reaches 1 per μm at 1.91 eV, and each has done so by 2.97 eV. But they don't all reach it at once until 3.51 eV.", "Up to 9 eV, the mean ε₂, smoothed by 0.1 eV, has 7 peaks, of which the lowest in energy and the most prominent are 1.5 at 2.1 eV, 2.1 at 2.5 eV, 4.6 at 3.9 eV and 3.4 at 4.8 eV.", "Light of 589 nm lies above the direct gap, so the index there is the real part of a complex one, which we haven't tested and which can change fast with the wavelength. The mean index doesn't rise from 656 nm to 486, where it is 2.26 and 1.76, so it has no Abbe number.", "The mean indices, the absorption, its onsets and the efficiency are from n and k averaged over the three principal polarisations, whose permittivities are the eigenvalues of the complex tensor. The electronic permittivity is the mean of those eigenvalues in the static limit, and so needn't be the mean index squared. At 589 nm the three polarisations have indices of 1.61, 2.18 and 2.94, and coefficients 4πk/λ of 0.47, 0.24 and 20 per μm. The onsets that are given for single polarisations are for linear ones, which needn't be these. Where the polarisations differ much, a real film or powder can be far from their mean, depending on its grains' size and orientation.", "Sunlight (AM1.5G) offers 18.6 mA/cm² above the band gap of 1.84 eV, of which a film 500 nm thick on a mirror, with no reflection at its front, absorbs 14.6 by direct transitions. With only the radiative loss of a perfect absorber with that gap, a film's efficiency would be 20.6%.", "The remaining notes are on the crystal's structure and ground state.", "Its volume ends 8% smaller than in the measured structure from which it began. The calculation leaves out thermal and zero-point expansion.", "In our tests on crystals of molecules, so narrow a gap in r²SCAN+rVV10 was typically 25 to 40% narrower than HSE06's, which may itself be too narrow."]}, "run_times": {"this_property": ["HSE06 single point with band energies (70 atoms, 18 k-points, bands at 7 k-points): 94 s on 32 vCPUs (Intel Xeon).", "r²SCAN+rVV10 single point with independent-particle optics (70 atoms, 32 k-points, 262 bands, k·p interpolation between the k-points): 50 s on 16 vCPUs (AMD EPYC).", "r²SCAN+rVV10 single point with independent-particle optics (70 atoms, 32 k-points, 1 k-point for the optics, 82 empty bands): 32 s on 16 vCPUs (AMD EPYC).", "Together these used 72 vCPU-minutes."]}}